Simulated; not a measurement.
{"formula": "SrPt4Si12", "space_group": "Im-3", "property": "relaxed structure and formation energy", "method": {"name": "r²SCAN", "program": "dft", "known_error": "On alloys and other crystals with few anions or none in our tests, it missed measured formation enthalpies by 0.05 eV per atom and volumes by 1.5% on average. Its competing phases and elements may have used any of our builds. Put on one zero, their energies agreed within 0.13 meV per atom in nine of ten, but about one magnetic run in fifty ended in another state."}, "notes": ["A learned potential took the relaxation's first steps, and DFT finished it. No distortion of lower symmetry was looked for, except any that an order of spins or orbitals brings, so the crystal may be unstable against one.", "The values with spin–orbit coupling rest on a further run, with no atom moved. All the others leave it out.", "The hull is built from a list of measured and predicted phases of these elements, in the same method. Most of those were relaxed by a learned potential and then loosely by DFT, which in a few left the potential's cell as it was.", "In our tests the cohesive energies of 22 transition metals missed by 0.4 eV per atom on average, and a compound carries its elements' errors in proportion.", "The states at the Fermi level are averaged over about 0.1 eV.", "The formation energy is relative to fcc Sr (ferromagnetic in r²SCAN, unlike the real metal; the moments lower that metal by about 8 meV per Sr atom), fcc Pt and diamond Si.", "Our list of phases has no other structure of this formula, so none was compared."], "structure": {"cell": {"a": 8.393}, "sites": [["Sr", "2a", 0, 0, 0], ["Pt", "8c", 0.25, 0.25, 0.25], ["Si", "24g", 0, 0.1482, 0.3584]], "relaxed_in": "r²SCAN", "before_relaxation": {"source": "a calculated one from the Alexandria database", "space_group": "Im-3", "cell": {"a": 8.426}, "sites": [["Sr", "2a", 0, 0, 0], ["Pt", "8c", 0.25, 0.25, 0.25], ["Si", "24g", 0, 0.148, 0.3589]]}}, "values": {"formation_energy_eV_per_atom": -0.386, "energy_above_hull_meV_per_atom": 77, "cohesive_energy_eV_per_atom": 5.12, "band_gap_eV": 0.0, "states_at_fermi_level_per_eV_per_atom": 0.52, "unenhanced_sommerfeld_coefficient_mJ_per_K2_per_mol_of_atoms": 1.24, "density_g_per_cm3": 6.77, "volume_Å3_per_atom": 17.39, "magnetic_order": "none", "formation_energy_with_spin_orbit_eV_per_atom": -0.387, "band_gap_with_spin_orbit_eV": 0.0, "states_at_fermi_level_with_spin_orbit_per_eV_per_atom": 0.46, "dimensions_of_bonding": 3, "is_polar": false, "nearest_neighbours_Å": {"Si–Si": 2.38, "Pt–Si": 2.44, "Sr–Si": 3.26}, "neighbours": {"Sr": "12 Si at 3.26 Å", "Pt": "6 Si at 2.44 Å [octahedron, angles 81 to 99°]", "Si": "2 Si at 2.38 and 2.49 Å, 2 Pt at 2.44 Å and 1 Sr at 3.26 Å [4 more Si at 3.18 Å]"}, "shortest_distances_of_other_pairs_Å": {"Sr–Pt": 3.63}, "lowest_mixture_of_other_formulas": [{"formula": "SrPt4Si4", "space_group": "I4", "share_of_atoms": 0.529, "formation_energy_eV_per_atom": -0.874, "structure_is_from": "OQMD"}, {"formula": "Si", "share_of_atoms": 0.471}], "energy_above_that_mixture_meV_per_atom": 77}, "notes_on_the_results": {"notes": ["The relaxed crystal is itself among the listed phases, one from Alexandria.", "No moments survive from a start with parallel spins."]}, "run_times": {"relaxation_and_ground_state": ["The learned potential PET-MAD, first guess at the structure, which DFT may not use (17 atoms): 8 s on 4 vCPUs (Intel Xeon).", "r²SCAN single point, 4 runs (17 atoms): from 9 s (5×5×5 k-mesh, light settings) to 15 s (32 k-points, spin-polarised) on 4 vCPUs (AMD EPYC), summing to 49 s.", "r²SCAN relaxation (17 atoms, 5×5×5 k-mesh, 4 steps): 7 s on 16 vCPUs (AMD EPYC).", "r²SCAN single point with band energies (17 atoms, 6×6×6 k-mesh, bands at 59 k-points): 10 s on 16 vCPUs (AMD EPYC).", "r²SCAN single point with density of states (17 atoms, 4×4×4 k-mesh, 8×8×8 k-mesh for the density of states): 8 s on 16 vCPUs (AMD EPYC).", "r²SCAN+SOC single point with density of states (17 atoms, 4×4×4 k-mesh, 8×8×8 k-mesh for the density of states): 15 s on 16 vCPUs (AMD EPYC).", "Together these used 14 vCPU-minutes."]}}